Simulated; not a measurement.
{"formula": "Y2Zn16Ga", "space_group": "R3m", "property": "relaxed structure and formation energy", "method": {"name": "r²SCAN", "program": "dft", "known_error": "On alloys and other crystals with few anions or none in our tests, it missed measured formation enthalpies by 0.05 eV per atom and volumes by 1.5% on average. Its competing phases and elements may have used any of our builds. Put on one zero, their energies agreed within 0.13 meV per atom in nine of ten, but about one magnetic run in fifty ended in another state."}, "notes": ["A learned potential took the relaxation's first steps, and DFT finished it. No distortion of lower symmetry was looked for, except any that an order of spins or orbitals brings, so the crystal may be unstable against one.", "The hull is built from a list of measured and predicted phases of these elements, in the same method. Most of those were relaxed by a learned potential and then loosely by DFT, which in a few left the potential's cell as it was.", "In our tests the cohesive energies of 22 transition metals missed by 0.4 eV per atom on average, and a compound carries its elements' errors in proportion.", "The states at the Fermi level are averaged over about 0.1 eV.", "A label such as Y1 counts that element's sites, in the structure's order.", "The formation energy is relative to hcp Y (ferromagnetic in r²SCAN, unlike the real metal; the moments lower that metal by about 40 meV per Y atom), hcp Zn and α-Ga.", "Our list of phases has no other structure of this formula, so none was compared."], "structure": {"cell": {"a": 8.892, "c": 12.928}, "sites": [["Y", "3a", 0, 0, 0], ["Y", "3a", 0, 0, 0.3315], ["Zn", "3a", 0, 0, 0.5686], ["Zn", "9b", 0.1626, 0.8374, 0.1535], ["Zn", "9b", 0.1641, 0.8359, 0.4988], ["Zn", "9b", 0.1725, 0.8275, 0.8448], ["Zn", "18c", 0, 0.2996, 0.6654], ["Ga", "3a", 0, 0, 0.7658]], "relaxed_in": "r²SCAN", "before_relaxation": {"source": "a calculated one from the Alexandria database", "space_group": "R3m", "cell": {"a": 9.016, "c": 13.113}, "sites": [["Y", "3a", 0, 0, 0], ["Y", "3a", 0, 0, 0.3315], ["Zn", "3a", 0, 0, 0.5687], ["Zn", "9b", 0.1617, 0.8383, 0.1534], ["Zn", "9b", 0.1638, 0.8362, 0.4988], ["Zn", "9b", 0.1731, 0.8269, 0.8451], ["Zn", "18c", 0.0002, 0.3025, 0.6656], ["Ga", "3a", 0, 0, 0.766]]}}, "values": {"formation_energy_eV_per_atom": -0.282, "energy_above_hull_meV_per_atom": 4, "cohesive_energy_eV_per_atom": 2.1, "band_gap_eV": 0.0, "states_at_fermi_level_per_eV_per_atom": 0.18, "unenhanced_sommerfeld_coefficient_mJ_per_K2_per_mol_of_atoms": 0.42, "density_g_per_cm3": 7.28, "volume_Å3_per_atom": 15.53, "magnetic_order": "none", "dimensions_of_bonding": 3, "is_polar": true, "nearest_neighbours_Å": {"Zn–Zn": 2.51, "Zn–Ga": 2.55, "Y–Ga": 3.03, "Y–Zn": 3.07}, "neighbours": {"Y1": "1 Ga at 3.03 Å and 18 Zn at 3.12 to 3.39 Å", "Y2": "19 Zn at 3.07 to 3.40 Å", "Zn1": "1 Ga at 2.55 Å, 12 Zn (3 at 2.68, 3 at 2.83 and 6 at 2.94 Å) and 1 Y at 3.07 Å", "Zn2": "9 Zn at 2.51 to 2.83 Å and 3 Y (1 at 3.20, 1 at 3.31 and 1 at 3.40 Å) [distorted icosahedron]", "Zn3": "9 Zn at 2.54 to 2.68 Å, 1 Ga at 2.74 Å and 2 Y at 3.33 and 3.39 Å [icosahedron]", "Zn4": "8 Zn at 2.51 to 2.70 Å, 1 Ga at 2.85 Å and 3 Y (1 at 3.17, 1 at 3.33 and 1 at 3.38 Å) [distorted icosahedron]", "Zn5": "9 Zn at 2.54 to 2.94 Å, 1 Ga at 2.96 Å and 2 Y at 3.12 Å", "Ga": "13 Zn at 2.55 to 2.96 Å and 1 Y at 3.03 Å"}, "lowest_mixture_of_other_formulas": [{"formula": "YZn11", "space_group": "I4_1/amd", "share_of_atoms": 0.568, "formation_energy_eV_per_atom": -0.232, "structure_is_by_analogy": true}, {"formula": "Y2Zn17", "space_group": "R-3m", "share_of_atoms": 0.3, "formation_energy_eV_per_atom": -0.283, "structure_is_from": "the Materials Project"}, {"formula": "YZn2Ga2", "space_group": "I4/mmm", "share_of_atoms": 0.132, "formation_energy_eV_per_atom": -0.524, "structure_is_by_analogy": true}], "energy_above_that_mixture_meV_per_atom": 4}, "notes_on_the_results": {"notes": ["The relaxed crystal is itself among the listed phases, one from Alexandria.", "No lower state came from starting with parallel spins."]}, "run_times": {"relaxation_and_ground_state": ["The learned potential PET-MAD, first guess at the structure, which DFT may not use (19 atoms): 14 s on 4 vCPUs (AMD EPYC).", "r²SCAN single point, 2 runs (19 atoms): 19 s (112 k-points, light settings) and 22 s (32 k-points, spin-polarised) on 4 vCPUs (AMD EPYC).", "r²SCAN single point, 3 runs (19 atoms): from 11 s (112 k-points, spin-polarised, light settings) to 17 s (400 k-points) on 16 vCPUs (AMD EPYC), summing to 39 s.", "r²SCAN relaxation (19 atoms, 175 k-points, 4 steps): 20 s on 16 vCPUs (AMD EPYC).", "r²SCAN single point with band energies (19 atoms, 175 k-points, bands at 98 k-points): 28 s on 16 vCPUs (AMD EPYC).", "Together these used 27 vCPU-minutes."]}}